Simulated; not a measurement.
{"material": "amorphous Mg₀.₉Al₀.₁O₁.₀₅ on monolayer MoS₂", "family": "amorphous insulators on monolayer channels", "design": {"channel": "MoS2", "host": "Mg", "guest": "Al", "share": 0.1, "nitrogen": 0}, "what": "one periodic stack of amorphous Mg₀.₉Al₀.₁O₁.₀₅ and monolayer MoS₂, with two interfaces", "formula": "Al8Mg67Mo12H8O83S24", "method": "A stack is periodic, with one perfect trigonal prismatic sheet of 12 formula units between the two faces of a film of the insulator. The film was melted and quenched alone by the learned potential PET-MAD, with every mass set to 25 u, and four hydrogens on each face, which extra anions balance (two H₂O in an oxide). Restraints kept it within 21 Å, the anions apart, and each hydrogen on an anion near its face. That potential, with D3's dispersion, laid the sheet on the film and set the stack's height. Then r²SCAN+rVV10 relaxed its atoms for up to about eight steps at Γ, and r²SCAN at one other k-point lined up the sheet and the film's middle by the potentials at their atoms. The insulator's edges are medians over 6 cells of the glass alone, which PET-MAD quenched and r²SCAN relaxed. They are from PBE0 with 1/ε∞ of exact exchange, in one snapshot of PET-MAD's zero-point and 300 K vibrations. The sheet is cut from the 2H crystal, as r²SCAN+rVV10 relaxes that. Its edges are the free sheet's in HSE06, each moved as spin–orbit coupling moves r²SCAN's. The code is our DFT code, but for the crystal, the spin–orbit shifts and the glass's ε∞, which are VASP's.", "check_against_measurements": {"summary": "This method failed its check, against 20 barriers for holes by photoemission on MoS₂ and WS₂ of one or more layers. A change of insulator was 1.31 eV off (root mean square), where 0.5 was allowed and predicting no change gives 1.28. The values were 1.0 eV off, and the worst, one each of TiO₂ and ZnO, 2.5 eV. Three changes of channel on silica were 0.95 eV off, against 0.57. Six conduction edges by internal photoemission were from 0.4 eV too low to 1.4 eV too high. These figures are from before hydrogen was tethered to the anions in the melt. The channel's gap, which the barrier for electrons subtracts, is unchecked, as are the density, the permittivity and the bonds.", "properties": {}}, "caveats": ["The barriers rest on the dipoles of the film's faces, which the potential and the assumed amount of hydrogen set, and the standard errors leave that out. The potential feels no long-range field, and nothing keeps a film unpolarised. So a stack's barriers are for the film's middle, between faces whose own can differ by 2 eV. An insulator that is grown on a sheet may meet it quite differently, and its screening of the sheet's gap isn't included.", "A stack has a gap if r²SCAN gives it over 0.3 eV at its one k-point. The others are averaged in, and the mean is unsound if they are the majority.", "By our own rule, a cell is partly crystallised if its cations' strongest Bragg peak is over half a perfect crystal's. Glassy ones have 0.15 to 0.4 of it, and some lie between.", "The hybrid's gaps of these glasses can miss those of real films by about 2 eV either way. Silica's is 9.9 eV against a measured 8.9 (Afanas'ev and Stesmans, 2000).", "The quick quench leaves defects in some films, such as molecules of water, or silicon with under four anions."], "this_stack": {"electron_barrier_ev": 3.179, "hole_barrier_ev": 0.453, "r2scan_gap_at_one_k_point_ev": 0.898}, "mean_of_all_stacks": {"electron_barrier_ev": 2.899, "hole_barrier_ev": 0.736, "percent_with_a_gap": 100.0}, "partly_crystallised": false, "strongest_bragg_peak_of_the_cations": 0.191, "closest_pair_across_without_hydrogen": {"atoms": "S–O", "angstrom": 2.91}, "hydrogens_on_no_anion": 0, "oxygens_with_two_or_more_hydrogens": 0, "quench_ps": 14.7, "structure_from_learned_potential": {"lattice_angstrom": [[11.0, 0.0, 0.0], [-5.5, 9.526, 0.0], [0.0, 0.0, 26.359]], "sites_fractional": [["Mo", 0.1596, 0.6553, 0.0521], ["S", 0.8256, 0.3225, 0.9936], ["S", 0.827, 0.3217, 0.1114], ["Mo", 0.3262, 0.9881, 0.0529], ["S", 0.9926, 0.6555, 0.9936], ["S", 0.9943, 0.6544, 0.1122], ["Mo", 0.1594, 0.1535, 0.0528], ["S", 0.8288, 0.8217, 0.9963], ["S", 0.8274, 0.8222, 0.1125], ["Mo", 0.3259, 0.4873, 0.0523], ["S", 0.9931, 0.1529, 0.9938], ["S", 0.994, 0.1562, 0.112], ["Mo", 0.4927, 0.8223, 0.0529], ["S", 0.1598, 0.488, 0.9929], ["S", 0.1581, 0.4862, 0.1102], ["Mo", 0.493, 0.3209, 0.0532], ["S", 0.1601, 0.9878, 0.994], ["S", 0.161, 0.9892, 0.1123], ["Mo", 0.6593, 0.6541, 0.0539], ["S", 0.3263, 0.3203, 0.9937], ["S", 0.3249, 0.321, 0.1114], ["Mo", 0.8268, 0.9893, 0.0538], ["S", 0.4935, 0.6552, 0.9943], ["S", 0.4909, 0.6548, 0.1119], ["Mo", 0.6598, 0.1549, 0.0529], ["S", 0.3272, 0.823, 0.9936], ["S", 0.3261, 0.8219, 0.1115], ["Mo", 0.8274, 0.4889, 0.0529], ["S", 0.4932, 0.1547, 0.9939], ["S", 0.4933, 0.1544, 0.1119], ["Mo", 0.9958, 0.8218, 0.0537], ["S", 0.6594, 0.4885, 0.9949], ["S", 0.6611, 0.4878, 0.112], ["Mo", 0.9921, 0.3202, 0.0518], ["S", 0.6601, 0.9881, 0.9943], ["S", 0.659, 0.9888, 0.1121], ["O", 0.6131, 0.8957, 0.4518], ["Mg", 0.6848, 0.3212, 0.7515], ["O", 0.2027, 0.8019, 0.689], ["Mg", 0.8557, 0.1814, 0.716], ["O", 0.3841, 0.1149, 0.698], ["Mg", 0.5644, 0.4443, 0.633], ["Mg", 0.4224, 0.2953, 0.2592], ["Mg", 0.3213, 0.5323, 0.352], ["Mg", 0.1707, 0.5372, 0.8367], ["Mg", 0.2398, 0.308, 0.6406], ["O", 0.239, 0.1683, 0.7701], ["O", 0.047, 0.6096, 0.4161], ["O", 0.637, 0.5326, 0.5492], ["Mg", 0.169, 0.965, 0.3851], ["O", 0.0758, 0.2737, 0.6905], ["O", 0.488, 0.4677, 0.2169], ["O", 0.3729, 0.8755, 0.4957], ["O", 0.497, 0.0761, 0.3901], ["O", 0.8498, 0.2345, 0.4294], ["Mg", 0.4621, 0.04, 0.5402], ["Mg", 0.0578, 0.0136, 0.2833], ["Mg", 0.1239, 0.4481, 0.7347], ["O", 0.153, 0.0722, 0.6437], ["Mg", 0.5061, 0.7516, 0.8514], ["Mg", 0.6824, 0.5784, 0.7646], ["Mg", 0.6384, 0.8874, 0.2887], ["O", 0.5058, 0.6009, 0.6197], ["Al", 0.8603, 0.879, 0.3826], ["O", 0.6418, 0.9145, 0.8112], ["Mg", 0.1845, 0.0561, 0.8363], ["O", 0.2902, 0.1794, 0.3923], ["O", 0.2929, 0.6104, 0.7038], ["Mg", 0.2313, 0.2465, 0.3346], ["O", 0.9923, 0.3425, 0.2371], ["O", 0.1401, 0.6608, 0.7871], ["O", 0.1262, 0.854, 0.8519], ["O", 0.525, 0.5834, 0.837], ["Mg", 0.9213, 0.9002, 0.7756], ["O", 0.1894, 0.3886, 0.3986], ["Mg", 0.8593, 0.5782, 0.5648], ["O", 0.1933, 0.5876, 0.3215], ["O", 0.8327, 0.1569, 0.6335], ["Mg", 0.3995, 0.0537, 0.3177], ["O", 0.5002, 0.9586, 0.2923], ["O", 0.6507, 0.7022, 0.7211], ["O", 0.8706, 0.8989, 0.6179], ["Mg", 0.5496, 0.5724, 0.3115], ["Al", 0.9067, 0.198, 0.2807], ["Mg", 0.3294, 0.3595, 0.4362], ["O", 0.6001, 0.2399, 0.5347], ["O", 0.9375, 0.0396, 0.4163], ["O", 0.9523, 0.3034, 0.7751], ["O", 0.0046, 0.7643, 0.5421], ["Mg", 0.9414, 0.6573, 0.8497], ["Mg", 0.3655, 0.7774, 0.3195], ["Mg", 0.4953, 0.7886, 0.5089], ["Mg", 0.5748, 0.7386, 0.4055], ["Mg", 0.0557, 0.925, 0.5893], ["Mg", 0.7016, 0.2009, 0.3824], ["O", 0.4005, 0.3887, 0.691], ["O", 0.7171, 0.5721, 0.3182], ["Mg", 0.3694, 0.5468, 0.2395], ["O", 0.7957, 0.7317, 0.424], ["Al", 0.2473, 0.8065, 0.8301], ["Mg", 0.6826, 0.5444, 0.3944], ["Mg", 0.4849, 0.2384, 0.4098], ["O", 0.3497, 0.4141, 0.2973], ["O", 0.6964, 0.8048, 0.8946], ["O", 0.94, 0.8543, 0.2411], ["O", 0.9922, 0.8333, 0.7232], ["O", 0.818, 0.5223, 0.7397], ["Al", 0.1004, 0.661, 0.353], ["Mg", 0.0547, 0.0516, 0.4735], ["O", 0.0303, 0.5188, 0.6793], ["Mg", 0.5374, 0.0747, 0.6836], ["O", 0.7337, 0.5276, 0.8804], ["Mg", 0.3754, 0.3966, 0.8159], ["O", 0.6185, 0.8551, 0.5674], ["Mg", 0.8155, 0.9941, 0.855], ["O", 0.81, 0.256, 0.3177], ["Mg", 0.4592, 0.5954, 0.69], ["O", 0.6676, 0.2483, 0.8263], ["O", 0.1559, 0.3801, 0.5891], ["Mg", 0.3409, 0.2156, 0.525], ["O", 0.3696, 0.5843, 0.5049], ["O", 0.5283, 0.368, 0.7772], ["Mg", 0.9168, 0.4291, 0.455], ["Mg", 0.2187, 0.5619, 0.4427], ["Mg", 0.3426, 0.7986, 0.736], ["O", 0.8184, 0.7284, 0.8155], ["Mg", 0.3588, 0.127, 0.6219], ["O", 0.389, 0.3102, 0.5909], ["Mg", 0.2115, 0.5561, 0.5511], ["O", 0.029, 0.1722, 0.315], ["O", 0.1034, 0.9077, 0.4539], ["Al", 0.6362, 0.403, 0.5083], ["O", 0.565, 0.2509, 0.2814], ["O", 0.9199, 0.0858, 0.5212], ["O", 0.8441, 0.1641, 0.8861], ["O", 0.3672, 0.2494, 0.8681], ["Mg", 0.8613, 0.3052, 0.8372], ["Mg", 0.08, 0.5373, 0.2612], ["Mg", 0.1923, 0.8641, 0.51], ["Mg", 0.9983, 0.2299, 0.3881], ["O", 0.4794, 0.6935, 0.2889], ["Mg", 0.4348, 0.4955, 0.5559], ["O", 0.4819, 0.3402, 0.4715], ["Mg", 0.9926, 0.3547, 0.6286], ["O", 0.8117, 0.5075, 0.4879], ["O", 0.672, 0.1409, 0.7364], ["Mg", 0.0709, 0.2866, 0.5233], ["Mg", 0.8263, 0.77, 0.6795], ["O", 0.28, 0.7045, 0.6003], ["O", 0.24, 0.6078, 0.2156], ["O", 0.9873, 0.4976, 0.8693], ["Mg", 0.0212, 0.6695, 0.7325], ["Mg", 0.83, 0.4813, 0.6638], ["O", 0.3195, 0.7167, 0.8635], ["Mg", 0.6606, 0.8855, 0.7366], ["Mg", 0.5831, 0.3445, 0.8539], ["O", 0.3782, 0.7113, 0.3958], ["O", 0.9924, 0.8849, 0.3426], ["O", 0.7838, 0.6166, 0.6329], ["Mg", 0.7478, 0.4105, 0.3156], ["O", 0.8646, 0.0037, 0.7268], ["O", 0.7704, 0.0554, 0.2507], ["Mg", 0.0791, 0.2145, 0.7786], ["O", 0.201, 0.2395, 0.4918], ["Mg", 0.6439, 0.133, 0.2649], ["Al", 0.3915, 0.2576, 0.7314], ["Mg", 0.8939, 0.7193, 0.2956], ["Mg", 0.5809, 0.0554, 0.8009], ["Mg", 0.6955, 0.2402, 0.6012], ["O", 0.5125, 0.8768, 0.6932], ["Mg", 0.9378, 0.7096, 0.4631], ["Mg", 0.7981, 0.0526, 0.4617], ["Al", 0.6916, 0.6536, 0.8636], ["Mg", 0.4817, 0.8417, 0.6195], ["O", 0.2725, 0.0296, 0.5542], ["O", 0.5065, 0.0429, 0.6108], ["Mg", 0.8018, 0.0139, 0.5814], ["O", 0.6375, 0.3158, 0.6624], ["O", 0.2625, 0.1177, 0.2875], ["O", 0.2187, 0.4167, 0.7992], ["Mg", 0.1844, 0.97, 0.7038], ["O", 0.3797, 0.933, 0.7922], ["O", 0.2328, 0.8468, 0.3486], ["O", 0.4961, 0.5348, 0.3878], ["O", 0.71, 0.8495, 0.3502], ["O", 0.682, 0.368, 0.3888], ["Al", 0.1989, 0.6571, 0.659], ["O", 0.8728, 0.4224, 0.5954], ["Mg", 0.4422, 0.901, 0.4245], ["Mg", 0.9777, 0.0717, 0.6645], ["Mg", 0.6912, 0.7169, 0.589], ["O", 0.9664, 0.5917, 0.3035], ["O", 0.0004, 0.0479, 0.8269], ["O", 0.0775, 0.4586, 0.4966], ["H", 0.0098, 0.326, 0.2029], ["H", 0.9173, 0.8468, 0.2059], ["H", 0.5492, 0.4915, 0.1882], ["H", 0.2631, 0.6701, 0.1873], ["H", 0.7944, 0.161, 0.9164], ["H", 0.3488, 0.261, 0.9031], ["H", 0.9748, 0.484, 0.9055], ["H", 0.707, 0.8101, 0.9311]]}, "structure_after_r2scan": {"lattice_angstrom": [[11.0, 0.0, 0.0], [-5.5, 9.526, 0.0], [0.0, 0.0, 26.359]], "sites_fractional": [["Mo", 0.0437, 0.5272, 0.0503], ["S", 0.7098, 0.1933, 0.992], ["S", 0.7098, 0.1935, 0.1101], ["Mo", 0.2098, 0.8609, 0.049], ["S", 0.8769, 0.5274, 0.9913], ["S", 0.8773, 0.5262, 0.11], ["Mo", 0.0428, 0.0263, 0.0505], ["S", 0.7099, 0.6916, 0.9935], ["S", 0.7094, 0.6916, 0.1106], ["Mo", 0.2106, 0.3606, 0.0501], ["S", 0.876, 0.0263, 0.9921], ["S", 0.8777, 0.0272, 0.1107], ["Mo", 0.376, 0.6934, 0.0496], ["S", 0.0429, 0.3596, 0.9912], ["S", 0.0448, 0.361, 0.1093], ["Mo", 0.377, 0.1929, 0.0502], ["S", 0.0412, 0.8595, 0.9905], ["S", 0.045, 0.8608, 0.1094], ["Mo", 0.5424, 0.525, 0.0506], ["S", 0.2096, 0.1928, 0.991], ["S", 0.2106, 0.1938, 0.1095], ["Mo", 0.7098, 0.8599, 0.0519], ["S", 0.3772, 0.5266, 0.9904], ["S", 0.3762, 0.5275, 0.1089], ["Mo", 0.5426, 0.0266, 0.0507], ["S", 0.2094, 0.6932, 0.99], ["S", 0.2099, 0.6962, 0.1081], ["Mo", 0.7104, 0.3604, 0.0503], ["S", 0.378, 0.0276, 0.9903], ["S", 0.3751, 0.0257, 0.1094], ["Mo", 0.8774, 0.6932, 0.051], ["S", 0.5436, 0.3596, 0.9909], ["S", 0.5437, 0.358, 0.1092], ["Mo", 0.877, 0.1932, 0.051], ["S", 0.5441, 0.8611, 0.9916], ["S", 0.541, 0.8591, 0.1102], ["O", 0.6402, 0.927, 0.4526], ["Mg", 0.7159, 0.3556, 0.7587], ["O", 0.2262, 0.829, 0.6913], ["Mg", 0.8847, 0.2214, 0.7176], ["O", 0.4089, 0.142, 0.6991], ["Mg", 0.5904, 0.472, 0.637], ["Mg", 0.453, 0.3209, 0.2632], ["Mg", 0.3493, 0.554, 0.3526], ["Mg", 0.1927, 0.5694, 0.8373], ["Mg", 0.2672, 0.3394, 0.642], ["O", 0.2644, 0.2023, 0.7727], ["O", 0.0707, 0.6039, 0.4041], ["O", 0.669, 0.5666, 0.5489], ["Mg", 0.1871, 0.9587, 0.3817], ["O", 0.1023, 0.3059, 0.6904], ["O", 0.4847, 0.464, 0.2116], ["O", 0.3932, 0.8973, 0.4966], ["O", 0.5105, 0.0941, 0.3887], ["O", 0.8718, 0.263, 0.4308], ["Mg", 0.4866, 0.0721, 0.5379], ["Mg", 0.0897, 0.0406, 0.2843], ["Mg", 0.1544, 0.474, 0.735], ["O", 0.179, 0.1029, 0.6441], ["Mg", 0.535, 0.7786, 0.845], ["Mg", 0.7019, 0.6056, 0.768], ["Mg", 0.6654, 0.9103, 0.2846], ["O", 0.5348, 0.6275, 0.6234], ["Al", 0.8847, 0.9097, 0.381], ["O", 0.6767, 0.9497, 0.8115], ["Mg", 0.211, 0.0913, 0.8389], ["O", 0.29, 0.1711, 0.3961], ["O", 0.3233, 0.6483, 0.708], ["Mg", 0.258, 0.2707, 0.3409], ["O", 0.013, 0.3563, 0.2347], ["O", 0.1483, 0.7001, 0.796], ["O", 0.1773, 0.9032, 0.8594], ["O", 0.5605, 0.6165, 0.8292], ["Mg", 0.9354, 0.9215, 0.7796], ["O", 0.218, 0.4103, 0.3984], ["Mg", 0.8817, 0.6129, 0.5684], ["O", 0.2269, 0.6036, 0.3126], ["O", 0.8476, 0.1928, 0.6375], ["Mg", 0.4213, 0.0691, 0.316], ["O", 0.5261, 0.9807, 0.2893], ["O", 0.6856, 0.742, 0.7248], ["O", 0.8924, 0.9327, 0.622], ["Mg", 0.59, 0.6172, 0.3173], ["Al", 0.933, 0.2169, 0.2803], ["Mg", 0.3764, 0.4404, 0.448], ["O", 0.6302, 0.2725, 0.5319], ["O", 0.9649, 0.0716, 0.4147], ["O", 0.98, 0.3392, 0.7781], ["O", 0.0189, 0.8011, 0.5441], ["Mg", 0.0068, 0.7106, 0.845], ["Mg", 0.3959, 0.7987, 0.3177], ["Mg", 0.5232, 0.8166, 0.5098], ["Mg", 0.609, 0.7704, 0.4082], ["Mg", 0.0763, 0.9722, 0.5856], ["Mg", 0.7193, 0.2217, 0.3844], ["O", 0.4283, 0.4201, 0.6953], ["O", 0.7496, 0.5999, 0.3212], ["Mg", 0.3873, 0.5528, 0.2432], ["O", 0.8073, 0.7668, 0.4249], ["Al", 0.2862, 0.8462, 0.8329], ["Mg", 0.7117, 0.5678, 0.3989], ["Mg", 0.4936, 0.2563, 0.4106], ["O", 0.3894, 0.4381, 0.3026], ["O", 0.7168, 0.8282, 0.8942], ["O", 0.9751, 0.8819, 0.2403], ["O", 0.0176, 0.8647, 0.7274], ["O", 0.8403, 0.5526, 0.7405], ["Al", 0.125, 0.6683, 0.3437], ["Mg", 0.1407, 0.1134, 0.4494], ["O", 0.0561, 0.5459, 0.6818], ["Mg", 0.5799, 0.1254, 0.6816], ["O", 0.702, 0.5294, 0.8978], ["Mg", 0.399, 0.4248, 0.8147], ["O", 0.6384, 0.8811, 0.5699], ["Mg", 0.8404, 0.0234, 0.8589], ["O", 0.8382, 0.2717, 0.3202], ["Mg", 0.49, 0.6299, 0.6932], ["O", 0.6951, 0.2763, 0.8331], ["O", 0.1837, 0.4117, 0.5892], ["Mg", 0.3647, 0.2506, 0.5266], ["O", 0.4048, 0.6071, 0.5039], ["O", 0.5533, 0.3882, 0.7801], ["Mg", 0.9403, 0.4597, 0.4544], ["Mg", 0.2277, 0.5889, 0.4366], ["Mg", 0.3829, 0.8473, 0.7329], ["O", 0.8512, 0.7411, 0.8232], ["Mg", 0.3843, 0.1538, 0.6219], ["O", 0.4172, 0.341, 0.593], ["Mg", 0.2413, 0.5865, 0.5502], ["O", 0.0588, 0.1968, 0.3139], ["O", 0.1223, 0.9215, 0.4515], ["Al", 0.6632, 0.4357, 0.5069], ["O", 0.6012, 0.2802, 0.2775], ["O", 0.9305, 0.1288, 0.5281], ["O", 0.8686, 0.1929, 0.8911], ["O", 0.3815, 0.2769, 0.87], ["Mg", 0.8906, 0.3365, 0.8412], ["Mg", 0.1072, 0.5526, 0.2533], ["Mg", 0.2106, 0.889, 0.5108], ["Mg", 0.016, 0.2637, 0.3857], ["O", 0.5093, 0.7172, 0.2829], ["Mg", 0.467, 0.5278, 0.5599], ["O", 0.5058, 0.3716, 0.4715], ["Mg", 0.0176, 0.3848, 0.628], ["O", 0.833, 0.5459, 0.4812], ["O", 0.7007, 0.1786, 0.7392], ["Mg", 0.0923, 0.3151, 0.5229], ["Mg", 0.8554, 0.7976, 0.6815], ["O", 0.3027, 0.7301, 0.6021], ["O", 0.2607, 0.6008, 0.2048], ["O", 0.0103, 0.5306, 0.8733], ["Mg", 0.0452, 0.6977, 0.7338], ["Mg", 0.8533, 0.5067, 0.6654], ["O", 0.3516, 0.746, 0.8631], ["Mg", 0.695, 0.9273, 0.736], ["Mg", 0.5934, 0.3594, 0.8586], ["O", 0.4032, 0.737, 0.3935], ["O", 0.0134, 0.9051, 0.3419], ["O", 0.8077, 0.6445, 0.6356], ["Mg", 0.7708, 0.4328, 0.3157], ["O", 0.9006, 0.0478, 0.7322], ["O", 0.7976, 0.0789, 0.2479], ["Mg", 0.0969, 0.2368, 0.7807], ["O", 0.2297, 0.2781, 0.4919], ["Mg", 0.6739, 0.1578, 0.2654], ["Al", 0.4164, 0.283, 0.7336], ["Mg", 0.9236, 0.7415, 0.2941], ["Mg", 0.6134, 0.0886, 0.8026], ["Mg", 0.724, 0.2759, 0.5984], ["O", 0.5497, 0.9194, 0.6915], ["Mg", 0.9382, 0.7589, 0.4725], ["Mg", 0.8307, 0.0833, 0.4644], ["Al", 0.7114, 0.6706, 0.8674], ["Mg", 0.5021, 0.8791, 0.6193], ["O", 0.2962, 0.0617, 0.5518], ["O", 0.5272, 0.0755, 0.6093], ["Mg", 0.8173, 0.0462, 0.5866], ["O", 0.662, 0.3416, 0.6604], ["O", 0.2941, 0.1426, 0.2903], ["O", 0.2422, 0.4477, 0.8014], ["Mg", 0.2074, 0.9969, 0.7036], ["O", 0.415, 0.9634, 0.7926], ["O", 0.2504, 0.8545, 0.34], ["O", 0.5254, 0.5675, 0.3916], ["O", 0.7318, 0.8694, 0.3471], ["O", 0.6914, 0.383, 0.3873], ["Al", 0.2236, 0.6845, 0.6613], ["O", 0.9017, 0.4588, 0.5954], ["Mg", 0.4683, 0.9251, 0.4255], ["Mg", 0.0065, 0.1025, 0.6684], ["Mg", 0.717, 0.7502, 0.5924], ["O", 0.9928, 0.6079, 0.2945], ["O", 0.0221, 0.0713, 0.831], ["O", 0.1068, 0.4954, 0.4955], ["H", 0.0173, 0.3307, 0.2001], ["H", 0.9529, 0.8727, 0.2049], ["H", 0.541, 0.4816, 0.182], ["H", 0.319, 0.6974, 0.1948], ["H", 0.7932, 0.1844, 0.9123], ["H", 0.3674, 0.2929, 0.905], ["H", 0.995, 0.5166, 0.9094], ["H", 0.7108, 0.8293, 0.9307]]}, "definitions": "The barrier for holes is the channel's valence edge less the insulator's, and that for electrons is the insulator's conduction edge less the channel's. By our own rule, the glass's valence edge passes over one filled level for every 20 anions, which in oxides usually puts it 0.2 to 0.7 eV under the highest, and with nitrogen can put it further. Its conduction edge passes over up to as many empty levels that are spread over fewer than ten atoms.", "run_times": ["r²SCAN and HSE06 on the channel in our DFT code, 2 runs (3 to 12 atoms): 8 to 30 s each on 16 vCPUs (AMD EPYC, Intel Xeon).", "melt, quench and vibrations of the glass with PET-MAD, 6 runs (131 atoms): 1,140 to 2,102 s each on 4 vCPUs (AMD EPYC, Intel Xeon).", "r²SCAN relaxation of the glass in our DFT code, 6 runs (131 atoms): 103 to 447 s each on 16 vCPUs (AMD EPYC, Intel Xeon).", "levels of the glass in our DFT code, once with HSE06 and twice with dielectric-dependent PBE0, 6 runs (131 atoms): 285 to 595 s each on 16 vCPUs (AMD EPYC).", "melt and quench of the film with PET-MAD, 16 runs (166 atoms): 1,147 to 3,192 s each on 4 vCPUs (AMD EPYC, Intel Xeon).", "relaxation of the sheet on the film with PET-MAD and D3, 16 runs (202 atoms): 374 to 704 s each on 4 vCPUs (AMD EPYC, Intel Xeon).", "r²SCAN+rVV10 relaxation of the stack in our DFT code, 16 runs (202 atoms): 73 to 170 s each on 16 vCPUs (AMD EPYC, Intel Xeon)."]}